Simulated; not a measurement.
{"formula": "BaAgAl", "space_group": "P2_1/c", "property": "electric field gradients and quadrupole couplings", "method": {"name": "r²SCAN", "program": "dft", "known_error": "In our tests on 74 crystals, 83 quadrupole couplings of various elements lay typically 10% from the measured ones, and within 25% four times in five, though small ones can be far off."}, "notes": ["The gradients are for atoms at rest. Vzz is the tensor's principal value of largest size. A coupling is the size of eQVzz/h, for the isotope's tabulated quadrupole moment Q (Stone, IAEA, INDC(NDS)-0833, 2021)."], "caution": "Some of these results are doubtful; see the notes after them.", "values": {"sites": {"Ba": {"Vzz_1e21_V_per_m2": -2.77, "asymmetry": 0.92, "isotope": "137Ba", "quadrupole_coupling_size_MHz": 15.8, "highest_NQR_line_MHz": 8.97}, "Ag": {"Vzz_1e21_V_per_m2": 16.2, "asymmetry": 0.09}, "Al": {"Vzz_1e21_V_per_m2": 1.77, "asymmetry": 0.9, "Vzz_axis": "at 70° to its shortest bond (to Ag)", "isotope": "27Al", "quadrupole_coupling_size_MHz": 6.26, "highest_NQR_line_MHz": 1.68}}}, "structure": {"cell": {"a": 6.769, "b": 6.973, "c": 8.496, "beta": 119.03}, "sites": [["Ba", "4e", 0.203, 0.1412, 0.3902], ["Ag", "4e", 0.3862, 0.6018, 0.3164], ["Al", "4e", 0.264, 0.6349, 0.5697]], "relaxed_in": "r²SCAN", "starting_structure": "a calculated one from the Alexandria database"}, "ground_state": {"method": "r²SCAN", "program": "dft", "energy_above_hull_meV_per_atom": 41, "magnetic_order": "none"}, "notes_on_the_results": {"notes": ["By Löwdin's projections, Al's p orbital along the axis of Vzz holds 0.71 electrons, and the two across it 0.85 each on average. These counts move charge from anions to cations, so they compare only between sites with like neighbours, and to about 0.03 electron. In our tests an imbalance of under 0.2 electron followed the gradient poorly.", "At Ba and Ag, a coarser mesh of k-points may change the gradient by up to a quarter, or by 0.04 × 10²¹ V/m² where it is small.", "Where the asymmetry is near 1, Vzz's sign and axis say little."]}, "run_times": {"this_property": ["r²SCAN single point with electric field gradients, 2 runs (12 atoms): 12 s (576 k-points) and 19 s (280 k-points) on 16 vCPUs.", "r²SCAN single point (12 atoms, 280 k-points): 37 s on 16 vCPUs (Intel Xeon).", "Together these used 18 vCPU-minutes."]}}